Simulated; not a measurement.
{"formula": "Y2V2O7", "space_group": "Fd-3m", "property": "refractive index and optical absorption", "method": {"name": "r²SCAN+U by independent particles, moved to HSE06's gap, without excitons, local fields, phonons or spin–orbit coupling", "program": "dft", "known_error": "We have no test on magnets, and in our tests on 54 other crystals with direct gaps over 1.2 eV, it missed the refractive index measured below the gap by 3% on average."}, "notes": ["HSE06 can hold up moments and open a false gap in a compound that is really a metal, as many with one d electron or a mixed valence are.", "The onsets share the error of HSE06's gap. In our tests on seven magnetic oxides of Ti or V, HSE06's gap was 0.9 to 2.2 eV wider than the measured one.", "The remaining notes are on the crystal's structure and ground state.", "r²SCAN+U can choose the wrong magnetic order, or give one to a crystal that really has none.", "A U can give moments to a compound with one d electron that really has none, as it does the metal SrVO₃, and VO₂, whose ions really pair."], "caution": "Some of these results are doubtful; see the notes after them.", "structure": {"origin_choice": 2, "cell": {"a": 10.002}, "sites": [["Y", "16c", 0, 0, 0], ["V", "16d", 0.5, 0.5, 0.5], ["O", "8a", 0.125, 0.125, 0.125], ["O", "48f", 0.4201, 0.125, 0.125]], "relaxed_in": "r²SCAN+U (U = 1 eV on V)", "starting_structure": "a calculated one from the Materials Project"}, "values": {"refractive_index_at_long_wavelengths": 2.28, "electronic_permittivity": 5.22, "refractive_index_at_589_nm": 2.42, "abbe_number": null, "onset_of_direct_absorption_at_1_per_μm_eV": 2.69, "onset_above_band_gap_eV": 0.66, "onset_of_direct_absorption_at_10_per_μm_eV": 2.76, "direct_absorption_at_589_nm_per_μm": 0, "efficiency_of_an_ideal_solar_cell_0.5_μm_thick_by_direct_absorption_percent": 7.6}, "ground_state": {"method": "r²SCAN+U", "program": "dft", "energy_above_hull_meV_per_atom": 40, "magnetic_order": "ferromagnetic"}, "notes_on_the_results": {"notes": ["Every transition is moved up by 1.63 eV, which makes the least direct gap 2.28 eV, as in HSE06. The band gap in HSE06 is 2.03 eV, and without phonons nothing is absorbed between the two.", "The transition across r²SCAN+U's least direct gap, at Γ, is forbidden or nearly so: its Kane energy 2|p|²/m is under 0.01 eV. The first transition at that point whose mean Kane energy is 1 eV or more lies 1.11 eV higher.", "Direct absorption that is under 1 per μm, but can still matter in a thick piece, begins at the least direct gap of 2.28 eV.", "Up to 9 eV, the mean ε₂, smoothed, has peaks of 2.0 at 3.0 eV, 3.1 at 4.3 eV, 5.8 at 5.5 eV and 5.3 at 8.1 eV.", "The index rises by 0.1855 from 656 to 486 nm, for an Abbe number of 7.7, which doesn't count, since the crystal absorbs at or near those wavelengths.", "Sunlight (AM1.5G) offers 13.9 mA/cm² above the band gap of 2.03 eV, of which a film 500 nm thick on a mirror, with no reflection at its front, absorbs 4.9. With only the radiative loss of a perfect absorber with that gap, a film's efficiency would be 7.6%. That is as uncertain as the absorption near the edge.", "The shift exceeds the gap that it corrects, so the strength of the absorption near the edge is uncertain. Where that absorption is strong, the index is uncertain too, even at long wavelengths. In a magnet one shift for all transitions is crude, and those within an ion's own shell, which colour many such crystals, are missing.", "The remaining notes are on the crystal's structure and ground state.", "Learned potentials relaxed some other structures of this formula and put them higher, and DFT didn't calculate them, so one may still be lower."]}, "run_times": {"this_property": ["HSE06 single point with band energies (22 atoms, 3×3×3 k-mesh, bands at 1 k-point, spin-polarised): 45 s on 16 vCPUs (AMD EPYC).", "r²SCAN+U single point with independent-particle optics (22 atoms, 6×6×6 k-mesh, 98 empty bands, spin-polarised): 7.7 min on 4 vCPUs (AMD EPYC).", "r²SCAN+U single point with independent-particle optics (22 atoms, 6×6×6 k-mesh, 1 k-point for the optics, 68 empty bands, spin-polarised): 12 s on 16 vCPUs (AMD EPYC).", "Together these used 46 vCPU-minutes."]}}